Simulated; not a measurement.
{"step": "TiBr4* + AlCl3* → AlBrCl3* + TiBr3*", "face": "γ-TiAl(110)", "about": "Part of a network of reactions for the thermal atomic layer deposition of TiAl on itself. The slab was cut from the crystal at rev-vdW-DF2's lattice (a = 2.808, c = 4.064 Å), and is 8.4 Å thick, with its lowest 57% of atoms held and Al outermost. Its indices are those of the usual four-atom cell, whose a is √2 times that one. In rev-vdW-DF2 it had the lowest surface energy, by only 1 to 3%, of 8 endings of 5 low-index faces that aren't polar, each in its smallest cell, at chemical potentials midway between those of the film's equilibria with its two neighbouring solids. In rev-vdW-DF2's tests of this slab with Cl, CO and an adatom, a finer k-mesh than the energies' moved an energy of adsorption by up to 0.02 eV (1.3%), a wider cell (where the site was the same) by 0.02 eV (1.4%), and more held layers by 0.09 eV (6.0%), where the percentages are of those energies' mean size. The film is taken to be this form of the crystal, though it may grow in another, or be amorphous. The clean slab has no moment in rev-vdW-DF2, but r²SCAN+rVV10 has a magnetic state that is 5 meV an atom lower, which isn't used.", "method": "Plane-wave PAW DFT in our DFT code. rev-vdW-DF2 made the structures and vibrations, from starts that learned potentials proposed, and r²SCAN+rVV10, optB88-vdW and RPBE are single points on those structures. optB88-vdW is close kin to rev-vdW-DF2, so their agreement shows little, and RPBE has no dispersion, so it binds large fragments too weakly. A star marks what is adsorbed. Each fragment is alone in its cell on a clean face, where a film that grows is crowded and rough. Energies are electronic, with no zero-point energy unless they say so. The slab is Al64Ti48, with its lowest 64 atoms held, in a cell of 1.83 nm² by 25 Å, with a dipole correction. Its k-mesh is 2×2 shifted for structures and 2×2 shifted for energies, which are extrapolated from a Gaussian smearing of 0.2 eV. Each energy had a search for lower electronic states. rev-vdW-DF2's also tested for a magnet, and the other methods have spin only where it found one. Wavenumbers are with the slab held still, so by the reduced mass the stretch of a bond to one of its atoms is too low, by up to about half where that atom is much the lighter. Reactants and products are each at their lowest found, and apart, from runs that aren't among those timed here. For a metal complex that any cycle doses, a whole silane, H2, O2, O3 and N2O, that is only among the forms in which it lands from the gas. Atoms count as bonded within 1.22 times the sum of their covalent radii plus 0.1 Å, and hollows of different stacking aren't told apart.", "search": "The learned potential PET-MAD began 18 scans and 40 guesses with the bonds half made, and refined the lowest, which it also tried at 24 other places. Another learned potential climbed from 32 copies of the lowest tops. DFT tried 1 of the lowest paths, and a lower one may exist. Moves between sites and conformers are taken to be faster than the step. One calculator jumped between all these structures, which is the likely cause of any warning on its trajectory's energy.", "known_errors": ["Against 15 barriers of small molecules on Ru, Rh, Ir and NiAl, derived from measurements (three are those of functionals that match molecular beams, one of them RPBE), the mean absolute error was 0.41 eV (46% of the mean size) in rev-vdW-DF2, 0.50 (55%) in r²SCAN+rVV10, 0.35 (39%) in optB88-vdW and 0.16 (18%) in RPBE. On average rev-vdW-DF2 put the 7 from the gas 0.56 eV (77%) too low, the 5 splittings on the surface 0.29 eV (31%) too low and the 3 recombinations 0.28 eV (22%) too high. In rev-vdW-DF2, 29 differences between them of over 0.2 eV (0.87 on average) were 58% off, and 86% had the right sign. So rev-vdW-DF2 missed our pass mark (0.2 eV and 25%, with differences under 50% off and 85% right in sign). RPBE met it. Trends between faces are barely tested. No measured case had a halogen, a precursor or a large ligand, or was on Mo or a silicide.", "In all 26 whole reactions that were checked against tabulated enthalpies (of metal halides, carbonyls and RuO₄), all four methods put the way from the gaseous precursor to the film too far uphill, by a mean 1.6 to 1.9 eV a molecule (47% to 57% of the mean size). Their spread doesn't show this error, and how it's shared among the steps is unknown.", "A random 162 steps were searched again on PET-MAD alone, about three times as hard and from another seed. In rev-vdW-DF2 its top was over 0.1 eV lower (about 14% of a typical barrier) in 24, and that much higher in 11. Only 10 of the lower ones were converged saddles that lead to the products, and those were at most 0.5 eV lower.", "As a test of the program alone, VASP made r²SCAN+rVV10 single points on the same structures for 1099 steps of smaller fragments without spin. Its barriers differed from our DFT code's by a mean 0.004 eV (0.6% of their mean size), and by at most 0.03."], "outcome": "The top is a saddle that was converged on DFT's forces, with a negative curvature along its mode. DFT relaxations from its two sides gave the structures before and after it. Those could stop at 0.05 eV/Å, so either may be a shelf and no true minimum.", "top_above_the_reactants_eV": {"rev-vdW-DF2": 0.86, "r²SCAN+rVV10": 0.93, "optB88-vdW": 0.89, "RPBE": 1.11, "range": "0.25 eV, 26% of their mean size (0.07 eV without RPBE)"}, "reaction_energy_eV": {"rev-vdW-DF2": 0.61, "r²SCAN+rVV10": 0.68, "optB88-vdW": 0.62, "RPBE": 0.55, "range": "0.13 eV, 21% of their mean size (0.07 eV without RPBE)", "signs": "agree"}, "rates": {"about": "By transition-state theory, at kT/h over the highest in free energy of the top and the two sides, with no tunnelling, diffusion or count of equivalent paths. Where two fragments meet, a constant is per site, and is to be multiplied by both coverages. The adsorbate's atoms vibrate harmonically on a rigid slab, with imaginary modes and those under 50 cm⁻¹ raised to that, which understates the entropy of what is loosely bound.", "°C": [200, 300, 400], "forward": {"rev-vdW-DF2_zero_point_change_to_the_top_eV": -0.01, "rev-vdW-DF2_prefactor_over_the_top_at_300_°C_per_s": "1.5e+12", "log10_rate_constant_per_s": {"rev-vdW-DF2": [3.1, 4.7, 5.8], "r²SCAN+rVV10": [2.3, 4.0, 5.2], "optB88-vdW": [2.8, 4.4, 5.6], "RPBE": [0.4, 2.4, 3.9], "range": [2.7, 2.3, 1.9], "range_without_RPBE": [0.8, 0.7, 0.6]}}, "backward": {"rev-vdW-DF2_zero_point_change_to_the_top_eV": 0.01, "rev-vdW-DF2_prefactor_over_the_top_at_300_°C_per_s": "6.3e+11", "log10_rate_constant_per_s": {"rev-vdW-DF2": [9.1, 9.5, 9.9], "r²SCAN+rVV10": [9.1, 9.5, 9.9], "optB88-vdW": [8.9, 9.4, 9.8], "RPBE": [5.8, 6.8, 7.6], "range": [3.3, 2.7, 2.3], "range_without_RPBE": [0.2, 0.1, 0.1]}}}, "in_rev-vdW-DF2": {"apart": {"TiBr4*": "Ti to 4 Al and 1 Ti; Br to 1 Al (×4)", "AlCl3*": "Al to 4 Al and 1 Ti; Cl to 1 Al (×2)", "AlBrCl3*": "Al to 4 Al and 1 Ti; Br to 1 Al; Cl to 1 Al (×3)", "TiBr3*": "Ti to 4 Al and 1 Ti; Br to 1 Al (×3)"}, "along_the_path": {"before": {"eV_against_the_top_on_the_structures_mesh": -0.63, "parting_Ti1–Br5_Å": 2.59, "forming_Br5–Al6_Å": 4.64, "bonded": "Ti to 4 Al and 1 Ti; Br to 1 Al (×4); Al to 4 Al and 1 Ti; Cl to 1 Al (×3)"}, "top": {"eV_against_the_top_on_the_structures_mesh": 0.0, "parting_Ti1–Br5_Å": 3.98, "forming_Br5–Al6_Å": 3.11, "bonded": "Ti to 4 Al and 1 Ti; Br to 1 Al (×4); Al to 4 Al and 1 Ti; Cl to 1 Al (×3)"}, "after": {"eV_against_the_top_on_the_structures_mesh": -0.53, "parting_Ti1–Br5_Å": 4.91, "forming_Br5–Al6_Å": 2.48, "bonded": "Ti to 4 Al and 1 Ti; Br to 1 Al (×4); Al to 4 Al and 1 Ti; Cl to 1 Al (×2); Cl to 2 Al"}}, "at_the_top": {"bonds_to_the_slab_Å": {"Ti1–Ti(s)": [2.7], "Ti1–Al(s)": [2.85, 2.92, 2.94, 3.02], "Br2–Al(s)": [2.59], "Br3–Al(s)": [2.54], "Br4–Al(s)": [2.66], "Br5–Al(s)": [2.46], "Al6–Ti(s)": [2.72], "Al6–Al(s)": [2.82, 2.83, 2.92, 2.93], "Cl7–Al(s)": [2.36], "Cl8–Al(s)": [2.43], "Cl9–Al(s)": [2.4]}, "own_bonds_Å": {"Ti1–Br2": 2.53, "Ti1–Br3": 2.52, "Ti1–Br4": 2.52, "Al6–Cl7": 2.35, "Al6–Cl8": 2.33, "Al6–Cl9": 2.38}, "bader_charge_e": -2.95, "bader_charges_e": {"Ti1": 1.12, "Br2": -0.68, "Br3": -0.66, "Br4": -0.65, "Br5": -0.74, "Al6": 1.23, "Cl7": -0.86, "Cl8": -0.86, "Cl9": -0.86}, "work_function_eV": {"clean": 4.27, "with_it": 4.81}, "d_band_centre_of_the_bonded_atoms_when_clean_eV": 1.13, "largest_move_of_a_slab_atom_Å": 0.17, "wavenumbers_cm-1": "52i 28 37 46 59 65 72 84 88 100 107 116 119 131 134 137 145 161 168 178 213 222 229 265 271 320 341", "structure_Å": "Ti1 0.00 0.00 1.49; Br2 2.08 0.87 2.65; Br3 0.08 -2.25 2.64; Br4 -2.34 0.20 2.39; Br5 -1.28 3.65 2.44; Al6 -1.82 6.57 1.50; Cl7 -1.96 8.70 2.46; Cl8 -3.82 5.97 2.54; Cl9 0.38 6.64 2.38; Ti(s) 0.16 -0.08 -1.21; Al(s) -2.24 -0.94 -0.01; Al(s) 0.34 2.48 -0.07; Al(s) 0.07 -2.58 0.12; Al(s) 2.55 0.83 0.10; Al(s) -1.99 4.01 0.11; Ti(s) -1.93 6.53 -1.21; Al(s) -4.28 5.71 0.17; Al(s) -1.89 9.05 0.13; Al(s) 0.48 7.37 0.09"}}, "notes": ["Whatever has over nine atoms other than H, or touched its own image, is in a wider cell than the rest. Each energy is taken against its own cell's clean slab.", "Past the top further bonds part, to give AlBrCl2* + TiBr3* + Cl*, so the path doesn't end at the equation's products, and any backward rate follows only from detailed balance."], "doubts": ["Some of these results are doubtful; see the notes after them."], "notes_on_the_results": {"doubts": ["TiBr3* has a moment, but r²SCAN+rVV10 would make the whole slab a magnet. So that method ran without spin, and its energy includes rev-vdW-DF2's change with spin, of -0.00 eV.", "TiBr3* has a moment in RPBE that differs from rev-vdW-DF2's by over 2 μB, so that energy may include the slab's own magnetism."]}, "run_times": ["a search for a fragment's poses with the learned potential PET-MAD (117 atoms): 1,290 s on 16 vCPUs (Intel Xeon).", "a search for a step's saddles with the learned potential PET-MAD (121 atoms): 4,229 s on 16 vCPUs (AMD EPYC).", "rev-vdW-DF2 search for a saddle and its ends in our DFT code, with the learned potential PET-MAD choosing the steps (121 atoms): 2,579 s on 16 vCPUs (AMD EPYC).", "rev-vdW-DF2 relaxation of a slab in our DFT code (112 atoms): 58 s on 16 vCPUs (AMD EPYC).", "rev-vdW-DF2 single point on a slab in our DFT code, with a search for lower electronic states, 3 runs (112 to 121 atoms): 33 to 1,296 s each on 16 vCPUs (AMD EPYC, Intel Xeon).", "r²SCAN+rVV10 single point on a slab in our DFT code, with a search for lower electronic states, 2 runs (112 to 121 atoms): 116 to 178 s each on 16 vCPUs (AMD EPYC).", "optB88-vdW single point on a slab in our DFT code, with a search for lower electronic states, 2 runs (112 to 121 atoms): 72 to 92 s each on 16 vCPUs (Intel Xeon).", "RPBE single point on a slab in our DFT code, with a search for lower electronic states, 2 runs (112 to 121 atoms): 26 to 83 s each on 16 vCPUs (AMD EPYC, Intel Xeon).", "searches for saddles and their ends with a learned potential, and not DFT (121 atoms): 39 s on one shared H100.", "rev-vdW-DF2 force constants of an adsorbate by finite differences in our DFT code, 2 runs (121 atoms): 1,205 to 3,036 s each on 16 vCPUs (AMD EPYC, Intel Xeon)."]}